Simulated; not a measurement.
{"formula": "Sr3Ga3SbSi2O14", "space_group": "P321", "property": "infrared spectrum", "method": {"name": "r²SCAN, from the harmonic vibrations at Γ and the Born charges", "program": "dft", "known_error": "In our tests of r²SCAN on 200 measured infrared and Raman lines of 41 crystals, half of the frequencies were within 1.6% and nine in ten within 7%, soft ones worst, but no intensity was compared with a measurement."}, "notes": ["By symmetry, the optical modes are 10A1, seen in Raman spectra alone; 12A2, seen in infrared spectra alone; and 22E, seen in both Raman and infrared spectra.", "Only a few kinds of bond are examined in naming a mode's motion, so it may also stretch others.", "The lines are at their harmonic, transverse frequencies. Stability away from Γ wasn't calculated. Intensities are areas, averaged over directions and for a mole of the formula as it's written. A relative one has the largest as 100, and is null where symmetry forbids the line. Brackets give the direction of the field that is absorbed. Only the main shares of the kinetic energy are given.", "The values leave out spin–orbit coupling.", "The remaining notes are on the crystal's structure and ground state.", "The gap in r²SCAN is typically 20 to 30% too narrow, by our tests."], "structure": {"cell": {"a": 8.286, "c": 5.091}, "sites": [["Sr", "3e", 0.4324, 0, 0], ["Ga", "3f", 0.7493, 0, 0.5], ["Sb", "1a", 0, 0, 0], ["Si", "2d", "1/3", "2/3", 0.4674], ["O", "2d", "1/3", "2/3", 0.7812], ["O", "6g", 0.094, 0.2223, 0.7711], ["O", "6g", 0.1681, 0.6952, 0.3348]], "relaxed_in": "r²SCAN", "starting_structure": "a calculated one from the Materials Cloud three-dimensional crystals database, as copied in the data set Massive Atomic Diversity"}, "values": {"infrared_active_lines": 34, "strongest_line_cm-1": 878, "its_intensity_km_per_mol": 2155, "total_intensity_km_per_mol": 14005, "highest_polar_longitudinal_frequency_cm-1": 1032, "lines": [{"frequency_cm-1": 57, "symmetry": "A2 (∥ c)", "relative_intensity": 8, "raman_active": false, "kinetic_energy": "O 70%, Sr 22%", "motion": "turns SiO₄ groups"}, {"frequency_cm-1": 99, "symmetry": "E (⊥ c)", "relative_intensity": 7, "raman_active": true, "kinetic_energy": "Sr 64%, O 16%, Ga 15%"}, {"frequency_cm-1": 101, "symmetry": "A2 (∥ c)", "relative_intensity": 4, "raman_active": false, "kinetic_energy": "O 52%, Sb 21%, Sr 15%"}, {"frequency_cm-1": 115, "symmetry": "E (⊥ c)", "relative_intensity": 3, "raman_active": true, "kinetic_energy": "Sr 62%, Ga 19%"}, {"frequency_cm-1": 122, "symmetry": "E (⊥ c)", "relative_intensity": 2, "raman_active": true, "kinetic_energy": "Sr 44%, Ga 25%, O 25%"}, {"frequency_cm-1": 125, "symmetry": "A1", "relative_intensity": null, "raman_active": true, "kinetic_energy": "Sr 84%"}, {"frequency_cm-1": 135, "symmetry": "A2 (∥ c)", "relative_intensity": 2, "raman_active": false, "kinetic_energy": "Sr 74%, Ga 18%"}, {"frequency_cm-1": 145, "symmetry": "E (⊥ c)", "relative_intensity": 7, "raman_active": true, "kinetic_energy": "Sr 44%, O 26%, Ga 20%"}, {"frequency_cm-1": 155, "symmetry": "E (⊥ c)", "relative_intensity": 13, "raman_active": true, "kinetic_energy": "O 42%, Sb 23%, Sr 18%"}, {"frequency_cm-1": 175, "symmetry": "A2 (∥ c)", "relative_intensity": 2, "raman_active": false, "kinetic_energy": "O 45%, Sr 26%, Ga 23%"}, {"frequency_cm-1": 194, "symmetry": "E (⊥ c)", "relative_intensity": 38, "raman_active": true, "kinetic_energy": "O 63%, Ga 17%"}, {"frequency_cm-1": 197, "symmetry": "E (⊥ c)", "relative_intensity": 0, "raman_active": true, "kinetic_energy": "O 53%, Sr 23%"}, {"frequency_cm-1": 199, "symmetry": "A1", "relative_intensity": null, "raman_active": true, "kinetic_energy": "O 55%, Ga 36%"}, {"frequency_cm-1": 208, "symmetry": "A1", "relative_intensity": null, "raman_active": true, "kinetic_energy": "O 56%, Si 22%", "motion": "shifts SiO₄ groups"}, {"frequency_cm-1": 231, "symmetry": "E (⊥ c)", "relative_intensity": 0, "raman_active": true, "kinetic_energy": "Ga 53%, O 43%"}, {"frequency_cm-1": 239, "symmetry": "A1", "relative_intensity": null, "raman_active": true, "kinetic_energy": "O 83%"}, {"frequency_cm-1": 240, "symmetry": "A2 (∥ c)", "relative_intensity": 5, "raman_active": false, "kinetic_energy": "Ga 61%, O 18%"}, {"frequency_cm-1": 261, "symmetry": "A2 (∥ c)", "relative_intensity": 21, "raman_active": false, "kinetic_energy": "O 60%, Sr 18%, Si 18%"}, {"frequency_cm-1": 261, "symmetry": "E (⊥ c)", "relative_intensity": 3, "raman_active": true, "kinetic_energy": "O 61%, Ga 33%"}, {"frequency_cm-1": 294, "symmetry": "E (⊥ c)", "relative_intensity": 20, "raman_active": true, "kinetic_energy": "O 86%"}, {"frequency_cm-1": 315, "symmetry": "E (⊥ c)", "relative_intensity": 3, "raman_active": true, "kinetic_energy": "O 75%, Sb 15%"}, {"frequency_cm-1": 327, "symmetry": "E (⊥ c)", "relative_intensity": 8, "raman_active": true, "kinetic_energy": "O 83%"}, {"frequency_cm-1": 327, "symmetry": "A2 (∥ c)", "relative_intensity": 8, "raman_active": false, "kinetic_energy": "Sb 47%, Ga 28%, O 22%"}, {"frequency_cm-1": 339, "symmetry": "A1", "relative_intensity": null, "raman_active": true, "kinetic_energy": "O 69%, Ga 28%"}, {"frequency_cm-1": 446, "symmetry": "E (⊥ c)", "relative_intensity": 56, "raman_active": true, "kinetic_energy": "O 85%", "motion": "bends SiO₄ groups"}, {"frequency_cm-1": 449, "symmetry": "E (⊥ c)", "relative_intensity": 2, "raman_active": true, "kinetic_energy": "O 95%", "motion": "bends SiO₄ groups"}, {"frequency_cm-1": 500, "symmetry": "E (⊥ c)", "relative_intensity": 0, "raman_active": true, "kinetic_energy": "O 94%"}, {"frequency_cm-1": 529, "symmetry": "E (⊥ c)", "relative_intensity": 39, "raman_active": true, "kinetic_energy": "O 70%, Si 18%"}, {"frequency_cm-1": 539, "symmetry": "A2 (∥ c)", "relative_intensity": 3, "raman_active": false, "kinetic_energy": "O 83%"}, {"frequency_cm-1": 544, "symmetry": "E (⊥ c)", "relative_intensity": 7, "raman_active": true, "kinetic_energy": "O 61%, Si 28%", "motion": "bends SiO₄ groups"}, {"frequency_cm-1": 557, "symmetry": "A1", "relative_intensity": null, "raman_active": true, "kinetic_energy": "O 99%"}, {"frequency_cm-1": 590, "symmetry": "E (⊥ c)", "relative_intensity": 9, "raman_active": true, "kinetic_energy": "O 74%"}, {"frequency_cm-1": 598, "symmetry": "A2 (∥ c)", "relative_intensity": 47, "raman_active": false, "kinetic_energy": "O 76%, Si 16%", "motion": "bends SiO₄ groups"}, {"frequency_cm-1": 599, "symmetry": "A1", "relative_intensity": null, "raman_active": true, "kinetic_energy": "O 79%, Si 18%", "motion": "bends SiO₄ groups"}, {"frequency_cm-1": 665, "symmetry": "E (⊥ c)", "relative_intensity": 69, "raman_active": true, "kinetic_energy": "O 91%", "motion": "stretches Ga–O"}, {"frequency_cm-1": 677, "symmetry": "A2 (∥ c)", "relative_intensity": 60, "raman_active": false, "kinetic_energy": "O 88%", "motion": "stretches Ga–O"}, {"frequency_cm-1": 729, "symmetry": "E (⊥ c)", "relative_intensity": 2, "raman_active": true, "kinetic_energy": "O 91%", "motion": "stretches Ga–O"}, {"frequency_cm-1": 758, "symmetry": "A1", "relative_intensity": null, "raman_active": true, "kinetic_energy": "O 98%", "motion": "stretches Ga–O"}, {"frequency_cm-1": 878, "symmetry": "E (⊥ c)", "relative_intensity": 100, "raman_active": true, "kinetic_energy": "O 64%, Si 36%", "motion": "stretches Si–O antisymmetrically"}, {"frequency_cm-1": 891, "symmetry": "A2 (∥ c)", "relative_intensity": 4, "raman_active": false, "kinetic_energy": "O 98%", "motion": "stretches Si–O symmetrically"}, {"frequency_cm-1": 895, "symmetry": "A1", "relative_intensity": null, "raman_active": true, "kinetic_energy": "O 98%", "motion": "stretches Si–O symmetrically"}, {"frequency_cm-1": 932, "symmetry": "E (⊥ c)", "relative_intensity": 45, "raman_active": true, "kinetic_energy": "O 67%, Si 33%", "motion": "stretches Si–O antisymmetrically"}, {"frequency_cm-1": 991, "symmetry": "A2 (∥ c)", "relative_intensity": 54, "raman_active": false, "kinetic_energy": "O 56%, Si 44%", "motion": "stretches Si–O antisymmetrically"}, {"frequency_cm-1": 999, "symmetry": "A1", "relative_intensity": null, "raman_active": true, "kinetic_energy": "O 57%, Si 43%", "motion": "stretches Si–O antisymmetrically"}]}, "ground_state": {"method": "r²SCAN", "program": "dft", "energy_above_hull_meV_per_atom": 0, "magnetic_order": "none"}, "notes_on_the_results": {"notes": ["The Born charges, as means over directions and each element's atoms, are 2.52 for Sr, 2.88 for Ga, 4.34 for Sb, 3.05 for Si and −1.90 for O. A line's dipole needn't follow from the mean Born charges, since their principal values run from −2.73 to −1.40 for O."]}, "run_times": {"this_property": ["r²SCAN DFPT Γ-point phonons, permittivity and Born charges with their ground state (23 atoms, 36 k-points, further k-points of its own for the field's response): 61 s on 16 vCPUs (AMD EPYC)."]}}